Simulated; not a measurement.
{"property": "the formation energy and dipole of a step, from a vicinal face", "crystal": "fcc Cu", "terrace": "(110)", "step": "the step along [1-10]", "vicinal_face": "(7 7 -1)", "PBEsol_sizes_ang": {"terraces' width": 12.49, "step's period": 2.52, "step's height": 1.26}, "series": ["The step along [1-10] on Cu(110), by the terraces' width", "The step along [1-10] between (110) terraces, on the (7 7 -1) faces of fcc crystals, by the crystal"], "method": "Plane-wave PAW DFT in VASP 6.6.1, in r²SCAN+rVV10, PBEsol, RPBE and LDA, with the dataset Cu (made for PBE), a cutoff of 400 eV and 0.3 eV of first-order Methfessel–Paxton smearing, from which the energies are extrapolated to none. In rVV10, b is 11.95. PBEsol relaxed the atoms, keeping their symmetry, until no force passed 0.010 eV/Å, with rough real-space projectors and 24 k-points in the whole zone. Each method's energy is a single point on that structure, stretched to the method's own bulk lattice, on 135 k-points in PBEsol and as dense a mesh in the others. Each slab's energy includes a small correction for the truncation of its Ewald sum. The runs have no spin. There is no spin–orbit, zero-point or thermal term. No reconstruction was tried, though some real faces and edges have one.", "definitions": "A vicinal face is a regular staircase of terraces and steps, each one layer high. The step's energy is the face's energy less that of its terraces, for each period or length of step, so it includes the steps' interaction at this spacing. The terraces' part is read from a straight line through the energies of relaxed flat slabs of 6 to 21 layers, whose single points have 1188 k-points, at as many Cu atoms for the area projected on the terrace. That fit, and the mean that gives the terrace's work function, weight the thicker slabs more. The dipole is the fall in the work function from the flat terrace's, times the face's area for each period of step and the vacuum's permittivity, and is positive with its positive end outward. Each slab was cut from the bulk crystal with a centre of inversion, so that its two faces are alike, and no atom is held. Lengths are in Å, and atoms are listed from the outermost in. Neighbours are those within 3.03 Å as cut. An atom's move and the mean change in its distances to them are from the slab as cut. Its d centre is the mean energy of its filled d states, relative to the Fermi level.", "known_errors": "This method missed our check against 13 measured step energies, some of which are free energies at high temperature. r²SCAN+rVV10's median error was 17% (PBEsol 11%, LDA 14%, RPBE 41%), within our mark of 20%, but only 61% of clearly different pairs came in the right order, where we asked for 80%. Its eight values on Cu, Ag, Pt and Pb were all within 20%, and two on TiN(100) within 31%. On Nb(110) it was five times the measured value, whose surface probably held oxygen. Its dipoles were 28% under the measured one on Cu(111), and 76% under on Pt(111). In PBEsol tests, steps' energies on Cu(111), Cu(100), Ru(0001), Mo(110) and Ir(111) stayed within ±1.5% in slabs 16 to 24 Å thick. Al's were up to 17% higher at 18 Å than at 24 Å with a denser k-mesh and wider smearing, and their dipoles were up to 3.5 times as large, or of the other sign. From 24 to 36 Å, four of Al's then stayed within ±3%, though their dipoles still moved by 10 to 28%. One on Ir(110) varied by ±9% from 18 to 30 Å, one on Pb(100) by ±10% from 18 to 24 Å, and one on Pb(111) by ±13% from 18 to 36 Å. On wide terraces of Cu and Ag, a k-mesh 1.7 times as dense each way moved them by 1 to 3%. Relaxing in each method moved those on Cu, Ru, Mo and TiN(100) by at most 0.5%. None of 13 steps found a lower structure when shaken in a cell twice as long.", "step_energy_meV_per_period": {"r²SCAN+rVV10": 18, "PBEsol": 7, "RPBE": 0, "LDA": 8}, "step_energy_meV_per_ang": {"r²SCAN+rVV10": 7.1, "PBEsol": 2.6, "RPBE": -0.1, "LDA": 3.0}, "agreement": "Its sign is too close to tell in at least one method, which is within 10 meV of zero.", "changes_in_PBEsol's_energy_per_period_in_numerical_checks": {"a slab about 13 Å thick in place of 18": "-1 meV", "a k-mesh about 1.25 times as coarse each way": "-7 meV", "the two flat slabs of the nearest thicknesses in place of the line through all": "-1 meV"}, "vicinal_face's_surface_energy_J_per_m2": {"r²SCAN+rVV10": 2.088, "PBEsol": 1.883, "RPBE": 1.294, "LDA": 2.07}, "vicinal_face's_work_function_eV": {"r²SCAN+rVV10": 4.5, "PBEsol": 4.52, "RPBE": 4.22, "LDA": 4.79}, "step_dipole_debye_per_period": {"r²SCAN+rVV10": -0.03, "PBEsol": -0.028, "RPBE": -0.028, "LDA": -0.026}, "change_in_PBEsol's_dipole_on_the_thinner_slab": "-0.018 debye (66%)", "in_PBEsol": {"missing_neighbours_per_period_beyond_the_terraces'": 0.0, "estimate_from_the_terrace's_energy_and_square_roots_of_neighbour_counts_meV_per_period": -21, "fall_in_the_step's_energy_by_relaxation_meV_per_period": 1, "slab": {"face": "(7 7 -1)", "atoms": {"Cu": 50}, "thickness_in_the_terrace's_layers": 14.3, "cell_ang": [[2.524, 0.0, 0.0], [1.262, 12.557, 0.0], [0.0, 0.0, 29.6]], "upper_face's_atoms_that_lack_neighbours": ["Cu at 2.52 11.68 23.45; 7 neighbours; moved by +0.00 +0.01 -0.14; bonds -1.9%; d centre -2.43 eV", "Cu at 2.52 8.11 23.13; 7 neighbours; moved by +0.00 -0.01 -0.10; bonds -1.8%; d centre -2.38 eV", "Cu at 2.52 4.56 22.79; 7 neighbours; moved by +0.00 +0.00 -0.08; bonds -1.8%; d centre -2.38 eV", "Cu at 2.52 1.03 22.50; 9 neighbours; moved by +0.00 +0.02 -0.01; bonds -0.7%; d centre -2.57 eV", "Cu at 1.26 10.00 22.17; 11 neighbours; moved by +0.00 -0.02 +0.02; bonds -0.4%; d centre -2.82 eV", "Cu at 1.26 6.45 21.83; 11 neighbours; moved by +0.00 -0.02 +0.03; bonds -0.4%; d centre -2.81 eV", "Cu at 1.26 2.90 21.48; 11 neighbours; moved by +0.00 -0.01 +0.04; bonds -0.4%; d centre -2.82 eV"]}}, "terrace's_surface_energy_J_per_m2": {"r²SCAN+rVV10": 2.089, "PBEsol": 1.889, "RPBE": 1.301, "LDA": 2.076}, "terrace's_work_function_eV": {"r²SCAN+rVV10": 4.46, "PBEsol": 4.49, "RPBE": 4.19, "LDA": 4.75}, "bulk_lattices_ang": {"r²SCAN+rVV10": {"a": 3.571}, "PBEsol": {"a": 3.57}, "RPBE": {"a": 3.677}, "LDA": {"a": 3.528}}, "doubts": ["Some of these results are doubtful; see the notes after them."], "notes_on_the_results": {"doubts": ["A numerical check moves PBEsol's 7 meV by 7 meV, so the values may be off by about as much.", "The thinner slab moves PBEsol's dipole of -0.028 debye by 0.018, so the dipoles are only rough."]}, "run_times": ["r²SCAN+rVV10 fit of a bulk lattice, in VASP (1 atoms): 269 s on 16 vCPUs (AMD EPYC).", "PBEsol fit of a bulk lattice, in VASP (1 atoms): 50 s on 16 vCPUs (AMD EPYC).", "RPBE fit of a bulk lattice, in VASP (1 atoms): 55 s on 16 vCPUs (AMD EPYC).", "LDA fit of a bulk lattice, in VASP (1 atoms): 34 s on 16 vCPUs (AMD EPYC).", "PBEsol relaxation of a slab, in VASP, 2 runs (36 to 50 atoms): 516 to 833 s each on 32 vCPUs (AMD EPYC).", "r²SCAN+rVV10 single point of a slab, in VASP (50 atoms): 2,498 s on 32 vCPUs (AMD EPYC).", "PBEsol relaxation of a slab, in VASP, 16 runs (6 to 21 atoms): 163 to 4,644 s each on 16 vCPUs (AMD EPYC, Intel Xeon).", "r²SCAN+rVV10 single point of a slab, in VASP, 16 runs (6 to 21 atoms): 449 to 6,223 s each on 16 vCPUs (AMD EPYC, Intel Xeon).", "PBEsol single point of a slab, in VASP, 3 runs (36 to 50 atoms): 755 to 1,534 s each on 32 vCPUs (AMD EPYC).", "PBEsol single point of a slab, in VASP, 16 runs (6 to 21 atoms): 169 to 3,478 s each on 16 vCPUs (AMD EPYC, Intel Xeon).", "RPBE single point of a slab, in VASP (50 atoms): 1,832 s on 32 vCPUs (AMD EPYC).", "RPBE single point of a slab, in VASP, 16 runs (6 to 21 atoms): 142 to 3,280 s each on 16 vCPUs (AMD EPYC, Intel Xeon).", "LDA single point of a slab, in VASP (50 atoms): 1,170 s on 32 vCPUs (AMD EPYC).", "LDA single point of a slab, in VASP, 16 runs (6 to 21 atoms): 107 to 4,640 s each on 16 vCPUs (AMD EPYC, Intel Xeon)."]}